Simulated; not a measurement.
{"formula": "NH6PO4", "space_group": "I-42d", "property": "effective masses", "method": {"name": "r²SCAN without spin–orbit coupling or phonons, as the bare bands' conductivity masses, averaged over each edge's carriers at 300 K", "program": "The DFT code and BoltzTraP2 26.3.1", "known_error": "We have no test on bands as narrow as its holes', whose masses depend strongly on the functional, and whose real carriers often hop as small polarons, while in our tests the electrons' masses of 12 semiconductors were 8% off HSE06's."}, "notes": ["A carrier's mass is the harmonic mean over directions.", "The distance to the next band is the least at one k-point, among the states within 0.1 eV of the edge.", "Coordinates of k are in the reciprocal axes of the conventional cell.", "The remaining notes are on the crystal's structure and ground state.", "The gap in r²SCAN is typically 20 to 30% too narrow, by our tests."], "structure": {"cell": {"a": 7.371, "c": 7.633}, "sites": [["N", "4a", 0, 0, 0], ["H", "8d", 0.3551, 0.25, 0.125], ["H", "16e", 0.0185, 0.6136, 0.3264], ["P", "4b", 0, 0, 0.5], ["O", "16e", 0.0881, 0.6493, 0.8632]], "relaxed_in": "r²SCAN", "starting_structure": "a calculated one from the Materials Project"}, "values": {"electron_mass_mₑ": 0.52, "electron_masses_by_direction_mₑ": {"in the ab plane": 0.51, "along c": 0.54}, "electron_density_of_states_mass_mₑ": 0.52, "effective_density_of_conduction_states_at_300_K_per_cm3": 9.4e+18, "conduction_bottom_at": "Γ", "distance_to_the_next_conduction_band_eV": 3.2, "hole_mass_mₑ": 12, "hole_masses_by_direction_mₑ": {"in the ab plane": 9.4, "along c": 23}, "hole_density_of_states_mass_mₑ": 19, "effective_density_of_valence_states_at_300_K_per_cm3": 2.1e+21, "valence_top_at": "near k = (0.35, 0.35, 0.02)", "distance_to_the_next_valence_band_eV": 0.0}, "ground_state": {"method": "r²SCAN", "program": "dft", "energy_above_hull_meV_per_atom": 6, "magnetic_order": "none"}, "notes_on_the_results": {"notes": ["The remaining notes are on the crystal's structure and ground state.", "The crystal lies 6 meV per atom above another structure of this formula, one from the Materials Project in space group Fdd2, made of separate H₂PO₄ and NH₄ groups."]}, "run_times": {"this_property": ["r²SCAN single point with band energies, 2 runs (24 atoms, 45 k-points): 8 s (bands at 1 k-point) and 15 s (bands at 36 k-points) on 4 vCPUs (AMD EPYC).", "r²SCAN single point with band energies, 4 runs (24 atoms, 45 k-points): from 9 s (bands at 76 k-points) to 23 s (bands at 320 k-points) on 16 vCPUs (AMD EPYC), summing to 55 s.", "BoltzTraP2, band interpolation and Boltzmann transport (24 atoms, 6 bands, 257 irreducible k-points): 6 s on 4 vCPUs (AMD EPYC).", "Together these used 17 vCPU-minutes."]}}